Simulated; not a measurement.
{"formula": "Cs3NaZn2F8", "space_group": "P-3m1", "property": "Bader charges", "method": {"name": "r²SCAN, with Bader's analysis of the density", "program": "our DFT code", "known_error": "In our tests on over 100 crystals, our DFT code's and VASP's mean charges of an element differed by 0.01 e in the median, and by about 0.3 e at most, in perchlorates, where our DFT code's match a calculation with all the electrons."}, "notes": ["A Bader charge is not an oxidation state: in a salt it's usually smaller, and in an alloy it also counts how the atoms share the space.", "Our own script averages the atoms' charges, and gives any maximum of the density on a bond between two like atoms of a non-metal or metalloid to those atoms.", "The remaining notes are on the crystal's structure and ground state.", "The gap of a halide in r²SCAN is typically 25 to 35% too narrow, by our tests."], "structure": {"cell": {"a": 6.19, "c": 8.139}, "sites": [["Cs", "1a", 0, 0, 0], ["Cs", "2d", "1/3", "2/3", 0.3463], ["Na", "1b", 0, 0, 0.5], ["Zn", "2d", "1/3", "2/3", 0.7722], ["F", "2d", "1/3", "2/3", 0.0001], ["F", "6i", 0.1704, 0.8296, 0.6757]], "relaxed_in": "r²SCAN", "starting_structure": "a calculated one from the Alexandria database"}, "values": {"mean_charges_e": {"Cs": 0.92, "Na": 0.91, "Zn": 1.43, "F": -0.82}, "mean_basin_volumes_Å3": {"Cs": 34.3, "Na": 8.2, "Zn": 11.3, "F": 17.1}}, "ground_state": {"method": "r²SCAN", "program": "our DFT code", "energy_above_hull_meV_per_atom": 39, "magnetic_order": "none"}, "run_times": {"this_property": ["Our DFT code, r²SCAN single point with Bader charges (14 atoms, 144 k-points): 19 s on 4 vCPUs (Intel Xeon)."]}}